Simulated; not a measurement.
{"property": "cleavage", "host": "HfB2", "host_structure": "AlB2-type", "plane": "(1 0 -1 1)", "series": ["The cleavage of AlB2-type HfB2", "The cleavage of AlB2-type crystals on (1 0 -1 1)"], "definition": "The work of separation is the energy to part the crystal at a cut, per unit area, and so is the sum of the two new faces' energies. The rigid one moves the two sides apart with no atom relaxed, and the traction is its slope with the opening. The cut is the one with the lowest relaxed work that was found in the plane's own cell, and the lowest work also counts any wider cell that was searched. Griffith's toughness is the stress intensity at which a sharp mode-I crack on this plane releases the lowest work, by anisotropic elasticity in plane strain. It is given as a range over the directions of the crack's front. It leaves out lattice trapping and plastic flow, so a ductile metal's real toughness is far higher. The z axis is the plane's normal, so a slab's upper face is (1 0 -1 1).", "method": "r²SCAN in VASP 6.6.1 (a patched build), on 24 atoms that are 17.1 Å thick, in a cell of 3.14 × 4.69 Å at 70°, with about 12.5 Å of vacuum once they're apart. The learned potential PET-MAD ranked 4 cuts of the plane's own cell, and searched the lowest for other forms, in 38 relaxations from shakes and bursts of heat. It searched 2 doubled cells likewise, for reconstructions and stepped cuts, in 230 more. r²SCAN then relaxed the starts that are listed, and every value and structure here is DFT's. No atom was added or removed, and a reconstruction of a longer period would be missed. Proposed forms in which a layer peels off were left out, since in a metastable crystal they begin another phase. So were clean faces on which the search's heat or hard shakes had put an atom on another element's site, or sunk one metal below another, which takes diffusion. The slab's middle, with 6 of its atoms, was held as in the crystal. The rest was relaxed on 60 k-points, and the energy is on 135 k-points, with Methfessel–Paxton smearing of 0.2 eV and, where its faces differ, a dipole correction. A relaxation had that only if the slab has a gap and its two vacuum levels differ by over 1 eV. The closed cell has the same points in the plane, and its cut was opened by lengthening its third vector, with fewer points along that as it opens, which can move the curve's tail by up to 3% of the work. All values are from plane waves to 600 eV and the PAW datasets Hf_sv_GW and B_GW. Stresses were corrected for the basis's Pulay stress. Moments, parallel on each face, were tried on any d elements among the atoms that lose bonds. A magnetic state is given if it's over 4 meV lower, so where moments are just setting in, a traction can be too high by a few per cent of the peak. PBEsol, RPBE and r²SCAN+rVV10 repeated the key energies, and the traction at r²SCAN's peak, as single points on its structures, strained to their own lattices, but for r²SCAN+rVV10, which is on r²SCAN's. The other functionals had the starting moments of r²SCAN's magnetic states, and tried no others. Bader's charges are from critic2. Neighbours are listed out to 2.21 Å, or to 1.22 times the nearest one's distance if that is more, and gaps are those on the k-mesh. There is no spin–orbit coupling, zero-point motion or temperature.", "known_errors": "The main method missed its check against published measurements, most of them taken from abstracts or at second hand: Griffith's toughness was off by 64% (1.3 MPa√m) at the median of 12 measured planes of metallic crystals, and too low in 9, as plastic flow adds to the real one, and the order was right in 60% of the pairs whose measurements differ by over 30%. The plane of lowest toughness was one that is seen to cleave most readily in 36 of 47 crystals. In a sample of planes, a finer k-mesh or a thicker slab moved the work by under 1%, but by 3% where a face reconstructs deeply. Single points in a second code, our DFT code, on the same structures gave most works within 2%, and all within about 4%. With dispersion a slab still attracts its images: twice the vacuum raised such functionals' works by up to 0.013 J/m², which is 3% of a layered crystal's. A harder search of the wider cells was then added wherever a wider form competes, except in metallic elements, but such a plane may have a still lower one. The traction is that of the cut of the lowest rigid work, and on the learned potential another cut's peak is over 10% lower in 4% of planes.", "rigid_work_of_separation_J_per_m2": {"r2SCAN": 6.56, "PBEsol": 6.95, "RPBE": 5.81, "r2SCAN+rVV10": 7.16}, "relaxed_work_of_separation_J_per_m2": {"r2SCAN": 6.13, "PBEsol": 6.56, "RPBE": 5.42, "r2SCAN+rVV10": 6.73}, "agreement_on_the_lowest_work": "The methods span 1.31 J/m², or 21% of their mean size.", "peak_traction_GPa": {"r2SCAN": 51.7, "PBEsol": 53.5, "RPBE": 47.5, "r2SCAN+rVV10": 53.0}, "agreement_on_the_traction": "The methods span 6 GPa, or 12% of their mean size.", "opening_at_the_peak_r2SCAN_ang": 0.52, "Griffith_toughness_r2SCAN_MPa_sqrt_m": [1.86, 1.94], "stiffness_along_the_normal_r2SCAN_GPa": 624, "cut": {"bonds_broken_in_the_cell": "1 B–B of 1.81 Å, 6 Hf–B of 2.51 Å", "outermost_atoms": "1 B on both faces", "gap_between_its_atomic_planes_ang": 1.43, "bonds_broken_per_nm2": 50.5, "rigid_work_per_broken_bond_r2SCAN_eV": 0.81}, "perfect_crystal_r2SCAN": {"space_group": "P6/mmm (191)", "conventional_cell_to_which_the_indices_refer": {"a_ang": 3.136, "c_ang": 3.482, "gamma": 120.0}, "atoms": [{"element": "B", "neighbours_ang": "3 B at 1.811", "bader_charge_e": -0.82}, {"element": "Hf", "neighbours_ang": "12 B at 2.512", "bader_charge_e": 1.65}]}, "rigid_opening_r2SCAN": {"columns": ["opening_ang", "energy_J_per_m2", "traction_GPa"], "rows": ["0 | 0.0 | 0.11", "0.15 | 0.244 | 29.6", "0.3 | 0.819 | 45.0", "0.45 | 1.548 | 51.0", "0.52 | 1.909 | 51.7", "0.6 | 2.33 | 51.0", "0.8 | 3.308 | 46.3", "1.05 | 4.352 | 37.2", "1.4 | 5.406 | 22.9", "1.9 | 6.126 | 7.84", "2.6 | 6.408 | 2.06", "3.6 | 6.52 | 0.58", "apart | 6.555 | –"]}, "starts_on_the_coarser_mesh_r2SCAN": [{"start": "the rigid cut", "work_J_per_m2": 6.13, "ended": "as the one given"}, {"start": "a shake of the best", "work_J_per_m2": 6.13}], "relaxed_slab_r2SCAN": {"work_function_eV": 4.29, "outermost_atoms_of_either_face": [{"element": "B", "depth_ang": 0.0, "moved_outwards_ang": -0.1, "moved_sideways_ang": 0.12, "neighbours_ang": "2 B at 1.763", "bader_charge_e": -0.92}, {"element": "Hf", "depth_ang": 0.26, "moved_outwards_ang": 0.0, "moved_sideways_ang": 0.02, "neighbours_ang": "2 B at 2.423, 1 B at 2.465, 1 B at 2.475, 2 B at 2.485, 2 B at 2.526, 1 B at 2.601", "bader_charge_e": 1.69}, {"element": "B", "depth_ang": 0.51, "moved_outwards_ang": 0.1, "moved_sideways_ang": 0.06, "neighbours_ang": "2 B at 1.763, 1 B at 1.895", "bader_charge_e": -0.67}, {"element": "B", "depth_ang": 2.01, "moved_outwards_ang": 0.03, "moved_sideways_ang": 0.01, "neighbours_ang": "2 B at 1.813, 1 B at 1.895", "bader_charge_e": -0.86}, {"element": "Hf", "depth_ang": 2.42, "moved_outwards_ang": -0.03, "moved_sideways_ang": 0.01, "neighbours_ang": "1 B at 2.426, 1 B at 2.482, 4 B at 2.499, 3 B at 2.512, 1 B at 2.528, 2 B at 2.588", "bader_charge_e": 1.65}], "structure": {"cell_ang": [[3.136, 0.0, 0.0], [1.568, 4.416, 0.0], [0.0, 0.0, 28.2]], "atoms_ang": ["B -1.568 -0.941 6.353", "Hf 1.568 1.647 6.611", "B 0.000 -0.317 6.863", "B 0.000 0.841 8.363", "Hf 3.136 3.335 8.775", "B 1.568 1.408 9.075", "B 1.568 2.523 10.540", "Hf 4.704 5.016 10.888", "B 3.136 3.083 11.244", "B 3.136 4.195 12.675", "Hf 6.272 6.681 13.032", "B 4.704 4.751 13.389", "B 4.704 5.865 14.817", "Hf 7.840 8.352 15.174", "B 6.272 6.422 15.531", "B 6.272 7.533 16.962", "Hf 9.408 10.017 17.317", "B 7.840 8.093 17.666", "B 7.840 9.208 19.131", "Hf 10.977 11.698 19.430", "B 9.408 9.775 19.843", "B 9.408 10.934 21.343", "Hf 12.545 13.386 21.594", "B 10.977 11.557 21.852"]}}, "run_times": ["r²SCAN relaxation of the crystal, in VASP (3 atoms): 289 s on 16 vCPUs (AMD EPYC).", "a search of cuts and their faces on the learned potential PET-MAD (24 atoms): 167 s on 16 vCPUs (AMD EPYC).", "r²SCAN relaxation of a slab, in VASP (24 atoms): 690 s on 32 vCPUs (Intel Xeon).", "r²SCAN trial of moments, in VASP (24 atoms): 353 s on 32 vCPUs (AMD EPYC).", "r²SCAN relaxation of a slab, from a shake, in VASP (24 atoms): 1,305 s on 32 vCPUs (AMD EPYC).", "r²SCAN single point of the closed cell, in VASP (24 atoms): 407 s on 32 vCPUs (AMD EPYC).", "r²SCAN single point of a slab, in VASP, 2 runs (24 atoms): 244 to 1,155 s each on 32 vCPUs (AMD EPYC).", "r²SCAN single point of a partly opened cut, in VASP, 11 runs (24 atoms): 188 to 494 s each on 32 vCPUs (AMD EPYC, Intel Xeon).", "PBEsol relaxation of the crystal, in VASP (3 atoms): 40 s on 16 vCPUs (AMD EPYC).", "PBEsol single point of the closed cell, in VASP (24 atoms): 259 s on 32 vCPUs (AMD EPYC).", "PBEsol single point of a slab, in VASP, 2 runs (24 atoms): 198 to 220 s each on 32 vCPUs (AMD EPYC).", "PBEsol single point of a partly opened cut, in VASP (24 atoms): 182 s on 32 vCPUs (Intel Xeon).", "RPBE relaxation of the crystal, in VASP (3 atoms): 40 s on 16 vCPUs (AMD EPYC).", "RPBE single point of the closed cell, in VASP (24 atoms): 167 s on 32 vCPUs (AMD EPYC).", "RPBE single point of a slab, in VASP, 2 runs (24 atoms): 175 to 193 s each on 32 vCPUs (AMD EPYC).", "RPBE single point of a partly opened cut, in VASP (24 atoms): 259 s on 32 vCPUs (AMD EPYC).", "r²SCAN+rVV10 single point of the closed cell, in VASP (24 atoms): 362 s on 32 vCPUs (Intel Xeon).", "r²SCAN+rVV10 single point of a slab, in VASP, 2 runs (24 atoms): 357 to 448 s each on 32 vCPUs (AMD EPYC, Intel Xeon).", "r²SCAN+rVV10 single point of a partly opened cut, in VASP (24 atoms): 493 s on 32 vCPUs (Intel Xeon).", "a search of faces in a wider cell on the learned potential PET-MAD, 2 runs (48 atoms): 376 to 387 s each on 16 vCPUs (AMD EPYC).", "r²SCAN phonons and stiffness of the unstrained crystal, in VASP (24 atoms): 885 s on 32 vCPUs (AMD EPYC)."]}